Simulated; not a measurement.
{"formula": "Ba2HfO2S2", "space_group": "I4/mmm", "property": "effective masses", "method": {"name": "r²SCAN without spin–orbit coupling or phonons, as the bare bands' conductivity masses, averaged over each edge's carriers at 300 K", "program": "The DFT code and BoltzTraP2 26.3.1", "known_error": "In our tests against HSE06 with spin–orbit coupling, r²SCAN's mean masses were 8% off for the electrons of 12 semiconductors and 13% off for the holes of nine, which were mostly too light."}, "notes": ["A carrier's mass is the harmonic mean over directions.", "The distance to the next band is the least at one k-point, among the states within 0.1 eV of the edge.", "Coordinates of k are in the reciprocal axes of the conventional cell.", "The remaining notes are on the crystal's structure and ground state.", "The gap in r²SCAN is typically 20 to 30% too narrow, by our tests.", "With spin–orbit coupling a gap in r²SCAN is usually too narrow, so it needn't be nearer the real one than the gap without."], "structure": {"cell": {"a": 4.314, "c": 15.804}, "sites": [["Ba", "4e", 0, 0, 0.3682], ["Hf", "2a", 0, 0, 0], ["O", "4c", 0, 0.5, 0], ["S", "4e", 0, 0, 0.1627]], "relaxed_in": "r²SCAN", "starting_structure": "a calculated one from the Alexandria database"}, "values": {"electron_mass_mₑ": 0.75, "electron_masses_by_direction_mₑ": {"in the ab plane": 0.92, "along c": 0.55}, "electron_density_of_states_mass_mₑ": 1.8, "effective_density_of_conduction_states_at_300_K_per_cm3": 6.2e+19, "conduction_bottom_at": "near k = (0.07, 0.07, 0)", "distance_to_the_next_conduction_band_eV": 0.0, "hole_mass_mₑ": 0.79, "hole_masses_by_direction_mₑ": {"in the ab plane": 0.66, "along c": 1.3}, "hole_density_of_states_mass_mₑ": 1.6, "effective_density_of_valence_states_at_300_K_per_cm3": 5e+19, "valence_top_at": "Γ", "distance_to_the_next_valence_band_eV": 0.0}, "ground_state": {"method": "r²SCAN", "program": "dft", "energy_above_hull_meV_per_atom": 87, "magnetic_order": "none"}, "notes_on_the_results": {"notes": ["Two bands meet at the valence top, to within 5 meV."]}, "run_times": {"this_property": ["r²SCAN single point with band energies, 4 runs (7 atoms, 64 k-points): from 6 s (bands at 1 k-point) to 20 s (bands at 196 k-points) on 4 vCPUs (AMD EPYC), summing to 51 s.", "r²SCAN single point with band energies, 3 runs (7 atoms, 64 k-points): from 10 s (bands at 241 k-points) to 10 s (bands at 320 k-points) on 16 vCPUs (AMD EPYC), summing to 30 s.", "BoltzTraP2, band interpolation and Boltzmann transport (7 atoms, 8 bands, 643 irreducible k-points): 22 s on 4 vCPUs (AMD EPYC).", "Together these used 13 vCPU-minutes."]}}